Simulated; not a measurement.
{"formula": "SrGeF6", "space_group": "Fm-3m", "property": "Seebeck coefficient against doping and temperature", "of": {"carriers": "electrons"}, "method": {"name": "Boltzmann equation at a constant relaxation time, on HSE06's bands with spin–orbit coupling, as our own script fitted them to its levels and r²SCAN's", "program": "The DFT code and BoltzTraP2 26.3.1", "known_error": "In our only tests with gaps over 1 eV in r²SCAN, on three oxides and TiCoSb, whose gaps reach 2.2 eV, it fell short of all 14 measured coefficients, typically by a third."}, "notes": ["BoltzTraP2 interpolated the bands from 32 k-points that symmetry leaves distinct, and misses further points near the edges by about 1 meV.", "Each mass is that of one parabolic band with as many electrons and the same conductivity or Seebeck coefficient.", "While one sign of carrier conducts, the coefficient depends on how the relaxation time changes with energy, and not on its length. The second set of values has scattering in proportion to the density of states, which in doped crystals missed measurements by more, nearly always falling short, and sometimes had the wrong sign.", "The highest power factor is sought among the dopings of 10¹⁷ to 10²¹ per cm³ that give the coefficient the carriers' own sign, and leave the Fermi level within 0.5 eV of the gap.", "Doping only moves the Fermi level in the static crystal's bands, which is crude at 10²¹ per cm³. Phonon drag and polarons are left out, and whether the crystal can be so doped or so heated isn't calculated.", "The remaining notes are on the crystal's structure and ground state.", "The gap of a halide in r²SCAN is typically 25 to 35% too narrow, by our tests."], "caution": "Some of these results are doubtful; see the notes after them.", "structure": {"cell": {"a": 8.411}, "sites": [["Sr", "4a", 0, 0, 0], ["Ge", "4b", 0.5, 0.5, 0.5], ["F", "24e", 0.2861, 0, 0]], "relaxed_in": "r²SCAN", "starting_structure": "a calculated one from the Open Quantum Materials Database"}, "values": {"net_doping_per_cm3": [1e+18, 1e+19, 1e+20, 1e+21], "seebeck_coefficient_microvolt_per_K": {"300 K": [-430, -238, -83, null], "600 K": [-521, -324, -144, null], "900 K": [-574, -377, -189, null]}, "seebeck_coefficient_with_scattering_by_density_of_states_microvolt_per_K": {"300 K": [-381, -194, -56, null], "600 K": [-472, -278, -106, null], "900 K": [-524, -328, -144, null]}, "conductivity_over_relaxation_time_1e18_per_ohm_m_s": {"300 K": [0.045, 0.45, 4.4, null], "600 K": [0.044, 0.44, 4.3, null], "900 K": [0.043, 0.43, 4.2, null]}, "fermi_level_above_the_conduction_band_bottom_eV": {"300 K": [-0.06, 0.0, 0.12, null], "600 K": [-0.18, -0.06, 0.1, null], "900 K": [-0.32, -0.14, 0.07, null]}, "conductivity_mass_in_electron_masses": {"300 K": [0.62, 0.63, 0.64, null], "600 K": [0.64, 0.64, 0.65, null], "900 K": [0.65, 0.66, 0.67, null]}, "seebeck_mass_in_electron_masses": {"300 K": [0.61, 0.61, 0.62, null], "600 K": [0.62, 0.62, 0.62, null], "900 K": [0.62, 0.62, 0.63, null]}, "highest_power_factor_over_relaxation_time_1e10_W_per_m_K2_s": {"300 K": 3.3, "600 K": 9.0, "900 K": 16}, "doping_at_that_power_factor_per_cm3": {"300 K": 4e+19, "600 K": 1e+20, "900 K": 2e+20}, "seebeck_coefficient_at_that_power_factor_microvolt_per_K": {"300 K": -131, "600 K": -134, "900 K": -137}, "gap_of_these_bands_eV": 8.68}, "ground_state": {"method": "r²SCAN", "program": "dft", "energy_above_hull_meV_per_atom": 33, "magnetic_order": "none"}, "notes_on_the_results": {"notes": ["The bands are r²SCAN's, corrected by a fit to HSE06's own levels at 38 k-points. Near the edges the fit misses a point that is left out of it by about 1 meV, on average.", "The bands have a gap of 8.68 eV, against a gap of 7.28 eV in r²SCAN with spin–orbit coupling.", "Within 0.3 eV of their bottom, the conduction bands have minima at Γ (one valley).", "A null Seebeck coefficient at one doping is where the Fermi level would lie over 0.5 eV beyond the gap, which wasn't calculated.", "The remaining notes are on the crystal's structure and ground state.", "The crystal lies 33 meV per atom above another structure of this formula, one built by analogy with a form of BaGeF₆, in space group R-3m."]}, "run_times": {"this_property": ["r²SCAN+SOC single point with band energies, 3 runs (8 atoms, 4×4×4 k-mesh): from 14 s (bands at 2 k-points) to 25 s (bands at 20 k-points) on 4 vCPUs (Intel Xeon), summing to 55 s.", "r²SCAN+SOC single point with band energies (8 atoms, 4×4×4 k-mesh, bands at 38 k-points): 5 s on 16 vCPUs (AMD EPYC).", "Gaussian-process model of a hybrid's correction to the bands, 3 runs: 1 to 2 s each on 4 vCPUs (AMD EPYC), summing to 4 s.", "HSE06+SOC single point with band energies, 2 runs (8 atoms, 4×4×4 k-mesh, light settings): 34 s (bands at 18 k-points) and 1.7 min (bands at 12 k-points) on 16 vCPUs.", "BoltzTraP2, band interpolation and Boltzmann transport (8 atoms, 12 bands, 32 irreducible k-points): 6 s on 4 vCPUs (AMD EPYC).", "BoltzTraP2, band interpolation and search for valleys (8 atoms, 12 bands, 32 irreducible k-points): 2 s on 4 vCPUs (AMD EPYC).", "Together these used 42 vCPU-minutes."]}}